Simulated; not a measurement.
{"formula": "Pd3CrO6", "space_group": "Cmmm", "property": "altermagnetism and spin splitting", "method": {"name": "r²SCAN", "program": "dft", "known_error": "Its classing of a given order agreed with a second analysis for all 137 antiferromagnets in our tests, so it is as sure as the calculated order and structure."}, "notes": ["The remaining notes are on the crystal's structure and ground state.", "Without a U, r²SCAN can turn an insulating oxide or halide with moments into a metal.", "r²SCAN can give a metal moments that are too large, or that the real one lacks, and can choose the wrong order."], "caution": "The crystal's structure or ground state is in some doubt; see the notes after the results.", "structure": {"cell": {"a": 7.207, "b": 9.905, "c": 3.09}, "sites": [["Pd", "2a", 0, 0, 0], ["Pd", "4f", 0.25, 0.25, 0.5], ["Cr", "2b", 0.5, 0, 0], ["O", "4j", 0, 0.3689, 0.5], ["O", "8p", 0.212, 0.1236, 0]], "relaxed_in": "r²SCAN", "starting_structure": "a calculated one from the Alexandria database"}, "values": {"is_altermagnet": false, "largest_spin_moment_within_a_sphere_μB": 2.52}, "ground_state": {"method": "r²SCAN", "program": "dft", "energy_above_hull_meV_per_atom": 132, "magnetic_order": "antiferromagnetic"}, "notes_on_the_results": {"notes": ["In the calculated order, spins are parallel out to 3.09 Å, and opposed in all of the Cr–Cr pairs at 6.12 Å and in none at 6.18 Å. The real crystal's pattern can be another.", "It isn't an altermagnet, since a translation takes one spin's atoms to the other's, which makes the two spins' bands the same at every k-point. None of the orders that were searched is one.", "The remaining notes are on the crystal's structure and ground state.", "In its magnetic order, a distortion shifts atoms by up to 0.04 Å, which is averaged out in the structure that is given."]}}